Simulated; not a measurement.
{"formula": "La2Ni2In", "space_group": "P4/mbm", "property": "electric field gradients and quadrupole couplings", "method": {"name": "r²SCAN", "program": "our DFT code", "known_error": "In our tests on 74 crystals, 83 quadrupole couplings of various elements lay typically 10% from the measured ones, and within 25% four times in five, though small ones can be far off."}, "notes": ["The gradients are for atoms at rest. Vzz is the tensor's principal value of largest size. A coupling is the size of eQVzz/h, for the isotope's tabulated quadrupole moment Q (Stone, IAEA, INDC(NDS)-0833, 2021).", "Spin–orbit coupling is left out, which can move the gradients at and beside In. In our tests it moved some heavy elements' by next to nothing, and Bi's in Bi₂Se₃ by over half.", "The gradient at Ni is less sure than the known error says. In our repeats of gradients over 0.3 × 10²¹ V/m² that passed our other checks, our DFT code's and VASP's sizes differed by over a quarter at 17 of 48 sites of Ni and 12 of 44 of Ir, against 4% of all others.", "The remaining notes are on the crystal's structure and ground state.", "A real form can lie above another if it is made at high pressure or temperature. DFT can also misrank two forms, as r²SCAN puts rutile above anatase, and hcp Co above bcc."], "caution": "Some of these results are doubtful; see the notes after them.", "values": {"sites": {"La": {"Vzz_1e21_V_per_m2": -3.4, "asymmetry": 0.75, "isotope": "139La", "quadrupole_coupling_size_MHz": 16.9, "highest_NQR_line_MHz": 3.41}, "Ni": {"Vzz_1e21_V_per_m2": 6.07, "asymmetry": 0.05, "isotope": "61Ni", "quadrupole_coupling_size_MHz": 23.8, "highest_NQR_line_MHz": 11.9}, "In": {"Vzz_1e21_V_per_m2": 5.77, "asymmetry": 0.01, "Vzz_axis": "along c", "isotope": "115In", "quadrupole_coupling_size_MHz": 108, "highest_NQR_line_MHz": 18.0}}}, "structure": {"cell": {"a": 7.615, "c": 3.889}, "sites": [["La", "4g", 0.1779, 0.6779, 0], ["Ni", "4h", 0.3834, 0.8834, 0.5], ["In", "2b", 0, 0, 0.5]], "relaxed_in": "r²SCAN", "starting_structure": "a calculated one from the Materials Project"}, "ground_state": {"method": "r²SCAN", "program": "our DFT code", "energy_above_hull_meV_per_atom": 16, "magnetic_order": "none"}, "notes_on_the_results": {"notes": ["By Löwdin's projections, In's p orbital along the axis of Vzz holds 0.69 electrons, and the two across it 0.80 each on average. These counts move charge from anions to cations, so they compare only between sites with like neighbours, and to about 0.03 electron. In our tests an imbalance of under 0.2 electron followed the gradient poorly.", "At La and Ni, a coarser mesh of k-points may change the gradient by up to a quarter, or by 0.04 × 10²¹ V/m² where it is small.", "The remaining notes are on the crystal's structure and ground state.", "The crystal's relaxation began in space group Pbam with 10 atoms in the primitive cell, and ended within 0.03 Å of the higher symmetry of space group P4/mbm.", "The crystal lies 16 meV per atom above another structure of this formula, one built by analogy with a form of Sm₂Ni₂In, in space group Cmmm."]}, "run_times": {"this_property": ["Our DFT code, r²SCAN single point with electric field gradients, 2 runs (10 atoms): 17 s (792 k-points) and 30 s (1,782 k-points) on 16 vCPUs (AMD EPYC).", "Our DFT code, r²SCAN single point (10 atoms, 400 k-points): 33 s on 4 vCPUs (AMD EPYC).", "Together these used 15 vCPU-minutes."]}}